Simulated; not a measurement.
{"formula": "Na3AuTe2", "space_group": "R-3c", "property": "electric field gradients and quadrupole couplings", "method": {"name": "r²SCAN+rVV10", "program": "dft", "known_error": "These runs use's own PAW data, which differ from the ground state's."}, "notes": ["The gradients are for atoms at rest. Vzz is the tensor's principal value of largest size. A coupling is the size of eQVzz/h, for the isotope's tabulated quadrupole moment Q (Stone, IAEA, INDC(NDS)-0833, 2021).", "Spin–orbit coupling is left out, which can move the gradients at and beside Au and Te. In our tests it moved some heavy elements' by next to nothing, and Bi's in Bi₂Se₃ by over half.", "The remaining notes are on the crystal's structure and ground state.", "The gap in r²SCAN+rVV10 is typically 20 to 30% too narrow, by our tests.", "With spin–orbit coupling a gap in r²SCAN+rVV10 is usually too narrow, so it needn't be nearer the real one than the gap without."], "values": {"sites": {"Na": {"Vzz_1e21_V_per_m2": 0.6, "asymmetry": 0.36, "isotope": "23Na", "quadrupole_coupling_size_MHz": 1.51, "highest_NQR_line_MHz": 0.768}, "Au": {"Vzz_1e21_V_per_m2": -50.6, "asymmetry": 0.0, "Vzz_axis": "along c (towards a neighbouring Te)", "isotope": "197Au", "quadrupole_coupling_size_MHz": 669, "highest_NQR_line_MHz": 335}, "Te": {"Vzz_1e21_V_per_m2": 32.4, "asymmetry": 0.0}}}, "structure": {"cell": {"a": 8.323, "c": 18.252}, "sites": [["Na", "18e", 0.3, 0, 0.25], ["Au", "6b", 0, 0, 0], ["Te", "12c", 0, 0, 0.1421]], "relaxed_in": "r²SCAN+rVV10", "starting_structure": "a calculated one from the Open Quantum Materials Database"}, "ground_state": {"method": "r²SCAN+rVV10", "program": "dft", "energy_above_hull_meV_per_atom": 0, "magnetic_order": "none"}, "notes_on_the_results": {"notes": ["By Löwdin's projections in the DFT code, Au's d orbitals hold 9.79 electrons, and dxy + dx²−y² − (dxz + dyz)/2 − dz² is +0.18, with z along the axis of Vzz. These counts move charge from anions to cations, so they compare only between sites with like neighbours, and to about 0.03 electron. A positive imbalance makes Vzz more positive, but uneven p orbitals, which aren't counted, often outweigh it.", "The gradient at Au is less sure than the known error says. Those of linear gold(I) were 11 to 38% too small, and those of square-planar gold(III) up to 1.9 mm/s off, most of all where the measured one is near zero."]}, "run_times": {"this_property": ["r²SCAN+rVV10 single point with electric field gradients (12 atoms, 5×5×5 k-mesh): 28 s on 4 vCPUs (Intel Xeon).", "r²SCAN+rVV10 single point (12 atoms, 5×5×5 k-mesh): 18 s on 4 vCPUs (AMD EPYC).", "Together these used 3.1 vCPU-minutes."]}}